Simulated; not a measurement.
{"formula": "Cs3CaHg2F9", "space_group": "P-3m1", "property": "Bader charges", "method": {"name": "r²SCAN, with Bader's analysis of the density", "program": "our DFT code", "known_error": "In our tests on over 100 crystals, our DFT code's and VASP's mean charges of an element differed by 0.01 e in the median, and by about 0.3 e at most, in perchlorates, where our DFT code's match a calculation with all the electrons."}, "notes": ["A Bader charge is not an oxidation state: in a salt it's usually smaller, and in an alloy it also counts how the atoms share the space.", "Our own script averages the atoms' charges, and gives any maximum of the density on a bond between two like atoms of a non-metal or metalloid to those atoms.", "The values leave out spin–orbit coupling.", "The remaining notes are on the crystal's structure and ground state.", "The gap of a halide in r²SCAN is typically 25 to 35% too narrow, by our tests.", "With spin–orbit coupling a gap in r²SCAN is usually too narrow, so it needn't be nearer the real one than the gap without."], "structure": {"cell": {"a": 6.449, "c": 7.905}, "sites": [["Cs", "1a", 0, 0, 0], ["Cs", "2d", "1/3", "2/3", 0.3274], ["Ca", "1b", 0, 0, 0.5], ["Hg", "2d", "1/3", "2/3", 0.8278], ["F", "3e", 0.5, 0, 0], ["F", "6i", 0.1638, 0.8362, 0.6632]], "relaxed_in": "r²SCAN", "starting_structure": "a calculated one from the Alexandria database"}, "values": {"mean_charges_e": {"Cs": 0.92, "Ca": 1.66, "Hg": 1.31, "F": -0.78}, "mean_basin_volumes_Å3": {"Cs": 33.2, "Ca": 11.4, "Hg": 17.6, "F": 15.4}}, "ground_state": {"method": "r²SCAN", "program": "our DFT code", "energy_above_hull_meV_per_atom": 0, "magnetic_order": "none"}, "run_times": {"this_property": ["Our DFT code, r²SCAN single point with Bader charges (15 atoms, 144 k-points): 28 s on 4 vCPUs (Intel Xeon)."]}}